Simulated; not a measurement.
{"formula": "V2Co2Pt", "space_group": "P4/mbm", "property": "orbital make-up of the electronic states", "method": {"name": "r²SCAN, with Löwdin's projections of the states", "program": "our DFT code", "known_error": "In our tests on 61 crystals, our DFT code and VASP agreed within 0.05 eV on a centre and 1 point on a share nine times in ten, but another choice of orbitals often changes a share by 10 to 60% of itself, and typically moves a centre by 0.1 eV, or by 0.3 for an early metal's d and 0.7 for a metal's p."}, "notes": ["Our DFT code projects the states on free atoms' orbitals, made orthogonal by Löwdin's method, and our own script averages over energy, so counts and shares are approximate.", "A shell's centre is the mean energy of the middle 80% of its filled states, over all its element's atoms, and its marks are the means around their 10% and 90% points. Its count includes its share of the bonds, so a formally empty shell has one too.", "Energies are from the Fermi level, and states are counted down to −12 eV, or −17 for V 3d. A shell may have gaps between its marks, so its centre is a mean and needn't be a level. Weight in a distant band can pull a mark far out, and the centre too.", "Densities of states are of both spins, and are converged to about 5%, except beside narrow peaks and in dips. Those at the Fermi level are averaged over about 0.1 eV, so beside a steep edge they take in its tail.", "The rest of the states lies in shells that aren't named, such as most elements' outer s, or in no orbital, as between the atoms. Most metals' empty p shells aren't projected on, so their neighbours' counts and shares take in part of that weight.", "These states are calculated without spin–orbit coupling, which would split Pt 5d.", "The remaining notes are on the crystal's structure and ground state.", "r²SCAN puts the magnetic metals Cr, Fe and Co too low in energy beside many of their compounds, so one that has been made can seem unstable, most of all where that element is among its competing phases.", "r²SCAN can give a metal moments that are too large, or that the real one lacks, and can choose the wrong order."], "values": {"filled_shells": {"V 3d": {"electrons_per_atom": 4.0, "centre_eV": -2.49, "lower_mark_eV": -5.1, "upper_mark_eV": -0.6}, "Co 3d": {"electrons_per_atom": 7.8, "centre_eV": -2.46, "lower_mark_eV": -4.4, "upper_mark_eV": -1.0}, "Pt 5d": {"electrons_per_atom": 8.9, "centre_eV": -4.21, "lower_mark_eV": -5.8, "upper_mark_eV": -1.7}}, "states_at_the_fermi_level_per_eV_per_atom": 0.4, "mean_states_per_eV_per_atom_in_ranges_from_the_fermi_level": {"−1.5 to 0 eV": 0.96, "−0.3 to 0 eV": 0.37, "0 to 0.3 eV": 0.82, "0 to 1.5 eV": 1.3}, "shares_at_the_fermi_level_percent": {"V 3d": 51, "Co 3d": 32, "Pt 5d": 5, "the rest": 11}, "states_at_the_fermi_level_per_eV_per_atom_of_its_element": {"V 3d": 0.51, "Co 3d": 0.32, "Pt 5d": 0.1}}, "structure": {"cell": {"a": 6.658, "c": 2.76}, "sites": [["V", "4g", 0.1705, 0.6705, 0], ["Co", "4h", 0.3709, 0.8709, 0.5], ["Pt", "2b", 0, 0, 0.5]], "relaxed_in": "r²SCAN", "starting_structure": "a calculated one from the Alexandria database"}, "ground_state": {"method": "r²SCAN", "program": "our DFT code", "energy_above_hull_meV_per_atom": 84, "magnetic_order": "antiferromagnetic"}, "notes_on_the_results": {"notes": ["Within 1.5 eV of the Fermi level the density of states, per eV and atom and averaged over about 0.1 eV, is highest (2.16) at the upper end of that range. Within 1.5 eV of the Fermi level it is lowest (0.36) at −0.10 eV."]}, "run_times": {"this_property": ["Our DFT code, r²SCAN single point with density of states (10 atoms, 468 k-points, 2,400-point k-mesh for the density of states, spin-polarised): 2.1 min on 16 vCPUs (AMD EPYC)."]}}